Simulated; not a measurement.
{"formula": "V2Ni9As", "space_group": "P4/mmm", "property": "magnetic moments under pressure", "method": {"name": "r²SCAN, from cells of slightly less and more volume with the shape and atoms relaxed, at 0 K", "program": "dft", "known_error": "In our tests of r²SCAN on three strongly magnetic metals, the net moment's fall with pressure was within 12% of the measured one in two of them, but three times too small in YFe₂, and in 29 crystals whose d ln m/d ln V was 1 or more, another meta-GGA found no magnetic order in half, and typically differed by a factor of two in the rest."}, "notes": ["The remaining notes are on the crystal's structure and ground state.", "r²SCAN can give a metal moments that are too large, or that the real one lacks, and can choose the wrong order."], "caution": "The crystal's structure or ground state is in some doubt; see the notes after the results.", "structure": {"cell": {"a": 3.521, "c": 10.678}, "sites": [["V", "2g", 0, 0, 0.3327], ["Ni", "1c", 0.5, 0.5, 0], ["Ni", "2e", 0, 0.5, 0.5], ["Ni", "2h", 0.5, 0.5, 0.3364], ["Ni", "4i", 0, 0.5, 0.1732], ["As", "1a", 0, 0, 0]], "relaxed_in": "r²SCAN", "starting_structure": "a calculated one from the Alexandria database"}, "values": {"log_moment_slope_with_log_volume": 3.21, "hydrostatic_bulk_modulus_GPa": 217}, "ground_state": {"method": "r²SCAN", "program": "dft", "energy_above_hull_meV_per_atom": 52, "magnetic_order": "ferromagnetic", "kind_of_order_is_decided_in_this_method": false}, "notes_on_the_results": {"notes": ["With 2% less and more volume (steps of 0.02 in ln V), and the shape and atoms relaxed, in the same magnetic order, the pressure changes by +4.56 and −4.13 GPa, which is a bulk modulus of 217 GPa. Each 1% of volume changes a by 0.31% and c by 0.38%.", "The integral of the spin density's size, which is 0.21 μB per atom, changes by −6.41% when squeezed and by +6.43% when stretched, so d ln m/d ln V is 3.21. The net moment changes by −0.077 and +0.066 μB per formula unit.", "The remaining notes are on the crystal's structure and ground state.", "The magnetic order is undecided, since the lowest states are too close to rank with confidence."]}, "run_times": {"this_property": ["r²SCAN relaxation in a fixed cell, 7 runs (12 atoms, 726 k-points, spin-polarised): from 22 s (1 step) to 84 s (4 steps) on 16 vCPUs (Intel Xeon), summing to 6.0 min."]}}